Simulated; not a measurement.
{"formula": "NpB2", "space_group": "P6/mmm", "property": "electric field gradients and quadrupole couplings", "method": {"name": "r²SCAN", "program": "dft", "known_error": "In our tests on 74 crystals, none a known magnet or with a U, 83 quadrupole couplings lay typically 10% from the measured ones, but small ones can be far off, and in four salts with nearly degenerate d orbitals Fe's Mössbauer splittings were mostly 1.6 to 3 times too large."}, "notes": ["The gradients are for atoms at rest. Vzz is the tensor's principal value of largest size. A coupling is the size of eQVzz/h, for the isotope's tabulated quadrupole moment Q (Stone, IAEA, INDC(NDS)-0833, 2021).", "Spin–orbit coupling is left out, which can move the gradients at and beside Np. In our tests it moved some heavy elements' by next to nothing, and Bi's in Bi₂Se₃ by over half.", "The gradients are those of the magnetic state, whose order, uneven filling of the orbitals or slight distortion can give a site a gradient or an asymmetry that the structure's symmetry forbids. Where it makes a site's atoms differ, the largest is given. An NQR line leaves out the hyperfine field of that order, which would split it.", "The remaining notes are on the crystal's structure and ground state.", "A partly filled 5f shell has several states in r²SCAN, and a calculation can end in one that is up to 0.1 eV per atom above the lowest, with another gap and another ranking of the magnetic orders. In our tests, r²SCAN's volumes for metals with moments on uranium, plutonium or americium ran from 6% too small to 15% too large.", "The ground state's moments on neptunium are the spins alone, without the orbital moments that spin–orbit coupling brings. The real moments on neptunium, and their order, may be quite different, and in many such metals they vanish.", "DFT can miss strong correlation in the 5f bands of neptunium, so the real states at the Fermi level may be quite different.", "r²SCAN can give a metal moments that are too large, or that the real one lacks, and can choose the wrong order."], "values": {"sites": {"Np": {"Vzz_1e21_V_per_m2": null}, "B": {"Vzz_1e21_V_per_m2": 0.23, "asymmetry": 0.0, "Vzz_axis": "along c", "isotope": "11B", "quadrupole_coupling_size_MHz": 0.226, "highest_NQR_line_MHz": 0.113}}}, "structure": {"cell": {"a": 3.155, "c": 4.028}, "sites": [["Np", "1a", 0, 0, 0], ["B", "2d", "1/3", "2/3", 0.5]], "relaxed_in": "r²SCAN", "starting_structure": "a measured one from the Crystallography Open Database"}, "ground_state": {"method": "r²SCAN", "program": "dft", "energy_above_hull_meV_per_atom": 0, "magnetic_order": "ferromagnetic"}, "notes_on_the_results": {"notes": ["In 10²¹ V/m², Vzz comes out as −51.5 (asymmetry 0.00) at Np. That isn't given as a value, since the f shell may be partly filled, and this calculation can't be relied on for which of its orbitals are filled.", "By Löwdin's projections, B's p orbital along the axis of Vzz holds 0.79 electrons, and the two across it 0.80 each on average. These counts move charge from anions to cations, so they compare only between sites with like neighbours, and to about 0.03 electron. In our tests an imbalance of under 0.2 electron followed the gradient poorly."]}, "run_times": {"this_property": ["r²SCAN single point with electric field gradients (3 atoms, 34,300 k-points, spin-polarised): 55 s on 16 vCPUs (AMD EPYC).", "r²SCAN single point with electric field gradients (3 atoms, 13,520 k-points, spin-polarised): 50 s on 4 vCPUs (AMD EPYC).", "r²SCAN single point (3 atoms, 7,344 k-points, spin-polarised): 43 s on 4 vCPUs (AMD EPYC).", "Together these used 21 vCPU-minutes."]}}